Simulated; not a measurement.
{"formula": "YCuAuGa2", "space_group": "P4/nmm", "property": "plasma frequency and Fermi velocity", "method": {"name": "r²SCAN", "program": "The DFT code and BoltzTraP2 26.3.1", "known_error": "In our tests on 28 metals, its plasma frequencies missed the measured ones by 13% in the median and were mostly too high, most of all in the magnets Fe and FeSn, at 1.7 and 2.6 times the measured."}, "notes": ["BoltzTraP2 interpolated the bands from 5024 irreducible k-points. The sums over the Fermi surface are at 300 K, without spin–orbit coupling. The plasma frequency is Drude's, unscreened. All electrons are taken to have one mean free path λ, which isn't calculated. Correlations that make electrons heavier are left out."], "values": {"plasma_frequency_eV": 5.91, "rms_fermi_velocity_1e5_m_per_s": 7.43, "resistivity_times_mean_free_path_1e-16_ohm_m2": 11.0, "lowest_plasma_frequency_eV": 5.38, "highest_plasma_frequency_eV": 6.16, "resistivity_times_mean_free_path_along_best_axis_1e-16_ohm_m2": 10.0, "resistivity_times_mean_free_path_along_worst_axis_1e-16_ohm_m2": 13.7}, "structure": {"origin_choice": 2, "cell": {"a": 4.216, "c": 10.147}, "sites": [["Y", "2c", 0.25, 0.25, 0.2591], ["Cu", "2c", 0.25, 0.25, 0.6213], ["Au", "2a", 0.75, 0.25, 0], ["Ga", "2b", 0.75, 0.25, 0.5], ["Ga", "2c", 0.25, 0.25, 0.8501]], "relaxed_in": "r²SCAN", "starting_structure": "a calculated one from the Open Quantum Materials Database"}, "ground_state": {"method": "r²SCAN", "program": "dft", "energy_above_hull_meV_per_atom": 38, "magnetic_order": "none"}, "notes_on_the_results": {"notes": ["The plasma frequency is 6.16 eV in the ab plane and 5.38 along c, with a root mean square of 5.91. On their own k-mesh, these sums have 0.44 states per eV and atom at the Fermi level.", "The resistivity times λ is 10.0 × 10⁻¹⁶ Ω m² in the ab plane and 13.7 along c, with a harmonic mean of 11.0."]}, "run_times": {"this_property": ["r²SCAN single point with band energies (10 atoms, 256 k-points, bands at 50 k-points): 14 s on 4 vCPUs (AMD EPYC).", "r²SCAN single point with band energies, 14 runs (10 atoms, 256 k-points): from 8 s (bands at 126 k-points) to 29 s (bands at 1,256 k-points) on 16 vCPUs (AMD EPYC), summing to 4.7 min.", "BoltzTraP2, band interpolation and Boltzmann transport, 5 runs (10 atoms): from 9 s (6 bands, 50 irreducible k-points) to 30 s (7 bands, 1,887 irreducible k-points) on 4 vCPUs (Intel Xeon), summing to 74 s.", "BoltzTraP2, band interpolation and Boltzmann transport (10 atoms, 7 bands, 5,024 irreducible k-points): 2.0 min on 32 vCPUs (Intel Xeon).", "Together these used 2.4 vCPU-hours."]}}